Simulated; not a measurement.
{"formula": "Ba3InN", "space_group": "C2/m", "property": "altermagnetism and spin splitting", "method": {"name": "r²SCAN+rVV10", "program": "dft", "known_error": "Its classing of a given order agreed with a second analysis for all 137 antiferromagnets in our tests, so it is as sure as the calculated order and structure."}, "notes": ["These values belong to the calculated collinear order, which may well not be the real one, and another order would have others.", "The remaining notes are on the crystal's structure and ground state.", "r²SCAN+rVV10 can give a metal moments that are too large, or that the real one lacks, and can choose the wrong order."], "structure": {"cell": {"a": 13.318, "b": 7.867, "c": 6.749, "beta": 95.15}, "sites": [["Ba", "4i", 0.1553, 0, 0.2802], ["Ba", "8j", 0.0797, 0.2311, 0.765], ["In", "4i", 0.339, 0, 0.7483], ["N", "2a", 0, 0, 0], ["N", "2c", 0, 0, 0.5]], "relaxed_in": "r²SCAN+rVV10", "starting_structure": "a calculated one from the Alexandria database"}, "values": {"is_altermagnet": false, "largest_spin_moment_within_a_sphere_μB": 0.54}, "ground_state": {"method": "r²SCAN+rVV10", "program": "dft", "energy_above_hull_meV_per_atom": 0, "magnetic_order": "antiferromagnetic"}, "notes_on_the_results": {"notes": ["In the calculated order, spins are opposed in all of the In–In pairs at 5.23 Å and in all at 5.56 Å. The real crystal's pattern can be another.", "It isn't an altermagnet, since a translation takes one spin's atoms to the other's, which makes the two spins' bands the same at every k-point. None of the orders that were searched is one."]}}